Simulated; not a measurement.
{"formula": "CsAuI2Br2", "space_group": "P2_1/c", "property": "orbital make-up of the electronic states", "method": {"name": "r²SCAN+rVV10, with Löwdin's projections of the states", "program": "our DFT code", "known_error": "In our tests on 61 crystals, our DFT code and VASP agreed within 0.05 eV on a centre and 1 point on a share nine times in ten, but another choice of orbitals often changes a share by 10 to 60% of itself, and typically moves a centre by 0.1 eV, or by 0.3 for an early metal's d and 0.7 for a metal's p."}, "notes": ["Our DFT code projects the states on free atoms' orbitals, made orthogonal by Löwdin's method, and our own script averages over energy, so counts and shares are approximate.", "A shell's centre is the mean energy of the middle 80% of its filled states, over all its element's atoms, and its marks are the means around their 10% and 90% points. Its count includes its share of the bonds, so a formally empty shell has one too.", "Energies are from the valence-band top, and states are counted down to −12 eV, or −17 for Cs 5p, I 5p and Br 4p. A shell may have gaps between its marks, so its centre is a mean and needn't be a level. Weight in a distant band can pull a mark far out, and the centre too.", "The shares of the highest filled and the lowest empty state are means over any states that are degenerate with them. Those within 0.3 eV can differ, since a flatter band nearby can outweigh that state.", "The rest of the states lies in shells that aren't named, such as most elements' outer s, or in no orbital, as between the atoms. Most metals' empty p shells aren't projected on, so their neighbours' counts and shares take in part of that weight.", "The empty d shell of Cs isn't projected on, so the other atoms' shares take in part of that weight.", "These states are calculated without spin–orbit coupling, which would split Au 5d, Br 4p, Cs 5p and I 5p.", "The remaining notes are on the crystal's structure and ground state.", "In our tests on compounds of Rh, Ir, Pd, Pt or Au with oxygen or a halogen, the gap in r²SCAN+rVV10 was typically 30 to 50% narrower than HSE06's, which may itself be too wide.", "With spin–orbit coupling a gap in r²SCAN+rVV10 is usually too narrow, so it needn't be nearer the real one than the gap without."], "structure": {"cell": {"a": 7.645, "b": 6.5, "c": 10.535, "beta": 119.97}, "sites": [["Cs", "2a", 0, 0, 0], ["Au", "2d", 0.5, 0, 0.5], ["I", "4e", 0.4482, 0.1845, 0.8231], ["Br", "4e", 0.1312, 0.524, 0.8876]], "relaxed_in": "r²SCAN+rVV10", "starting_structure": "a calculated one, made by putting other elements into a structure from the Materials Project or the Crystallography Open Database and relaxing it with the learned potential PET-OMat"}, "values": {"filled_shells": {"Cs 5p": {"electrons_per_atom": 6.0, "centre_eV": -6.99, "lower_mark_eV": -7.0, "upper_mark_eV": -6.8}, "Au 5d": {"electrons_per_atom": 9.3, "centre_eV": -4.02, "lower_mark_eV": -5.3, "upper_mark_eV": -1.9}, "I 5p": {"electrons_per_atom": 5.3, "centre_eV": -1.29, "lower_mark_eV": -4.0, "upper_mark_eV": -0.2}, "Br 4p": {"electrons_per_atom": 5.4, "centre_eV": -1.93, "lower_mark_eV": -4.5, "upper_mark_eV": -0.7}}, "shares_within_0.3_eV_of_the_valence_band_top_percent": {"I 5p": 85, "Br 4p": 10, "Au 5d": 4, "the rest": 2}, "shares_within_0.3_eV_of_the_conduction_band_bottom_percent": {"I 5p": 42, "Br 4p": 31, "Au 5d": 23, "the rest": 3}, "shares_of_the_highest_filled_state_percent": {"I 5p": 89, "Br 4p": 5, "Au 5d": 5, "the rest": 2}, "shares_of_the_lowest_empty_state_percent": {"Br 4p": 36, "I 5p": 36, "Au 5d": 25, "the rest": 3}}, "ground_state": {"method": "r²SCAN+rVV10", "program": "our DFT code", "energy_above_hull_meV_per_atom": 7, "magnetic_order": "none"}, "notes_on_the_results": {"notes": ["The highest energy at which Cs 5p holds most of the states is −6.92 eV, and the next band begins 1.35 eV above that."]}, "run_times": {"this_property": ["Our DFT code, r²SCAN+rVV10 single point with density of states (12 atoms, 48 k-points, 432-point k-mesh for the density of states): 59 s on 16 vCPUs (Intel Xeon)."]}}